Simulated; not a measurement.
{"formula": "Hf3RhIr2Al3", "space_group": "P-62m", "property": "plasma frequency and Fermi velocity", "method": {"name": "r²SCAN", "program": "The DFT code and BoltzTraP2 26.3.1", "known_error": "In our tests on 28 metals, its plasma frequencies missed the measured ones by 13% in the median and were mostly too high, most of all in the magnets Fe and FeSn, at 1.7 and 2.6 times the measured."}, "notes": ["BoltzTraP2 interpolated the bands from 120 irreducible k-points. The sums over the Fermi surface are at 300 K, without spin–orbit coupling. The plasma frequency is Drude's, unscreened. All electrons are taken to have one mean free path λ, which isn't calculated. Correlations that make electrons heavier are left out."], "values": {"plasma_frequency_eV": 3.62, "rms_fermi_velocity_1e5_m_per_s": 4.33, "resistivity_times_mean_free_path_1e-16_ohm_m2": 18.0, "lowest_plasma_frequency_eV": 2.45, "highest_plasma_frequency_eV": 5.22, "resistivity_times_mean_free_path_along_best_axis_1e-16_ohm_m2": 9.47, "resistivity_times_mean_free_path_along_worst_axis_1e-16_ohm_m2": 32.9}, "structure": {"cell": {"a": 7.197, "c": 3.391}, "sites": [["Hf", "3f", 0.4033, 0, 0], ["Rh", "1a", 0, 0, 0], ["Ir", "2d", "1/3", "2/3", 0.5], ["Al", "3g", 0.7404, 0, 0.5]], "relaxed_in": "r²SCAN", "starting_structure": "a calculated one from the Open Quantum Materials Database"}, "ground_state": {"method": "r²SCAN", "program": "dft", "energy_above_hull_meV_per_atom": 1, "magnetic_order": "none"}, "notes_on_the_results": {"notes": ["The plasma frequency is 2.45 eV in the ab plane and 5.22 along c, with a root mean square of 3.62. On their own k-mesh, these sums have 0.45 states per eV and atom at the Fermi level.", "The resistivity times λ is 32.9 × 10⁻¹⁶ Ω m² in the ab plane and 9.47 along c, with a harmonic mean of 18.0."]}, "run_times": {"this_property": ["r²SCAN single point with band energies, 2 runs (9 atoms, 432 k-points): 36 s (bands at 64 k-points) and 39 s (bands at 120 k-points) on 4 vCPUs (AMD EPYC).", "r²SCAN single point with band energies (9 atoms, 432 k-points, bands at 320 k-points): 23 s on 16 vCPUs (AMD EPYC).", "BoltzTraP2, band interpolation and Boltzmann transport, 2 runs (9 atoms, 6 bands): 5 s (64 irreducible k-points) and 7 s (120 irreducible k-points) on 4 vCPUs (AMD EPYC).", "Together these used 12 vCPU-minutes."]}}